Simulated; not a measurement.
{"formula": "Na2LuMoO4(PO4)", "space_group": "Ibca", "property": "point defect", "of": {"defect": "interstitial H"}, "method": {"name": "HSE06 supercell at one k-point, with the atoms held where r²SCAN left them after a search in PBEsol, and corrected for its size", "program": "VASP 6.6.1, with our DFT code for the band gap and the permittivities, and pydefect 0.10.1 for the correction", "known_error": "Hydrogen's levels were 0.09 eV from measured ones on average in eight semiconductors, though in wide gaps it came out deep where a shallow state is also seen."}, "notes": ["Charges from +1 to −1 were calculated, in a supercell of 104 atoms whose images lie 11.3 Å apart. There, at one mean-value k-point, away from Γ, VASP relaxed eleven defect structures with PBEsol, and then, with r²SCAN, the best at each charge that the defect held. A relaxation stops, often at its first step in the second functional, once it is predicted to gain under 4 meV more in the first or 8 meV in the second, and that gain is counted. One that runs out of steps may have up to 50 meV left. The size correction (after Kumagai and Oba) uses a static permittivity of 6 to 26 by axis.", "Only its likeliest places were calculated, so a lower one may have been missed. Only the nearest neighbours are listed, so longer bonds may be left out.", "The remaining notes are on the crystal's structure and ground state.", "In a wide-gap oxide of Ti, V, Nb, Ta, Mo or W, the gap in r²SCAN is typically 0 to 15% below the measured edge of absorption, by our tests."], "caution": "Some of these results are doubtful; see the notes after them.", "structure": {"cell": {"a": 6.772, "b": 11.962, "c": 17.936}, "sites": [["Na", "16f", 0.0077, 0.0588, 0.1536], ["Lu", "8d", 0.25, 0.3207, 0], ["Mo", "8e", 0, 0.25, 0.3239], ["P", "8d", 0.25, 0.0676, 0], ["O", "16f", 0.0387, 0.1296, 0.7701], ["O", "16f", 0.0728, 0.1482, 0.0069], ["O", "16f", 0.214, 0.2278, 0.3802], ["O", "16f", 0.2402, 0.009, 0.5684]], "relaxed_in": "r²SCAN", "starting_structure": "a calculated one from the Materials Project"}, "values": {"host_band_gap_eV": 5.71, "stable_charges": [1, 0, -1], "transition_levels": [{"charges": "+1/0", "above_valence_band_eV": 4.42, "below_conduction_band_eV": 1.29}, {"charges": "0/-1", "above_valence_band_eV": 4.79, "below_conduction_band_eV": 0.92}]}, "ground_state": {"method": "r²SCAN", "program": "our DFT code", "energy_above_hull_meV_per_atom": 19, "magnetic_order": "none"}, "notes_on_the_results": {"notes": ["VASP then ran HSE06 on three of the defect's structures and on the perfect cell, with the atoms held. Those are the states that were stable in r²SCAN or might become so, and the hybrid hasn't tested any other charge. The valence-band top is the perfect cell's highest level, moved by r²SCAN's step from its k-point to the true top, and the gap of 5.7 eV is HSE06's by our DFT code.", "As the Fermi level rises through the gap, the defect's charge goes from +1 to 0, then −1. (+1/0) lies 4.42 eV above the valence-band top and 1.29 eV below the conduction-band bottom. (0/−1) lies 4.79 eV above the valence-band top and 0.92 eV below the conduction-band bottom.", "Counting from the valence-band top, the study from r²SCAN's energies, in the same gap, has (+1/−1) at 4.49 eV.", "At a charge of +1, it has 1 O at 1.08 Å, and one O atom has moved 0.8 Å towards it. At a charge of 0, with one unpaired electron and 84% of the atoms' spin on one Mo, it has 1 O at 1.01 Å, and one O atom has moved 0.8 Å towards it. At a charge of −1, it has 2 Mo at 1.97 Å and 2 O at 2.39 Å.", "In the study in r²SCAN, the last electron at a charge of −1 is bound hardly more deeply, if at all, than one that traps itself in the perfect crystal, which gains 1.40 eV with its self-interaction avoided. So it may belong or pass to the host, and that charge may not be stable. In such a compound of Mo, HSE06's gap may be too wide as well as too narrow, and the levels' depths err with it."]}, "run_times": {"this_property": ["Our DFT code, r²SCAN single point (52 atoms, 16 k-points): 37 s on 4 vCPUs (Intel Xeon).", "Our DFT code, HSE06 single point with band energies (52 atoms, 16 k-points, bands at 2 k-points): 4.6 min on 32 vCPUs (Intel Xeon).", "Our DFT code, r²SCAN single point with band energies (52 atoms, 45 k-points, bands at 4 k-points): 22 s on 16 vCPUs (Intel Xeon).", "Our DFT code, r²SCAN DFPT Γ-point phonons, permittivity and Born charges with their ground state (52 atoms, 16 k-points, further k-points of its own for the field's response): 9.2 min on 16 vCPUs (Intel Xeon).", "pydefect, finite-size charge corrections, 13 runs: 2 to 4 s each on 4 vCPUs, summing to 31 s.", "Its runs, timed or not, include those on the perfect crystal, and the semilocal search for the defect's structures."]}}